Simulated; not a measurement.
{"formula": "Ca2Sc2Si2O", "space_group": "I4/mmm", "property": "Seebeck coefficient against doping and temperature", "of": {"carriers": "holes"}, "method": {"name": "Boltzmann equation at a constant relaxation time, on r²SCAN's bands with spin–orbit coupling", "program": "The DFT code and BoltzTraP2 26.3.1", "known_error": "In our tests on six undoped semimetals at 300 K, it had the wrong sign in four, and missed the measured coefficients by 9 to 177 μV/K. In later tests with the DFT code on ScAs and WSi₂, whose bands overlap by over 1 eV, it had the right signs, and missed their small coefficients by up to 7 μV/K. Our only test on a doped crystal whose bands overlap by over 0.1 eV in r²SCAN was Cu₃SbSe₄, which is really a semiconductor, and there it missed measured coefficients by up to 340 μV/K."}, "notes": ["BoltzTraP2 interpolated the bands from 579 k-points that symmetry leaves distinct, and misses further points near the edges by about 2 meV.", "Each mass is that of one parabolic band with as many holes and the same conductivity or Seebeck coefficient. Those are of the holes alone, and count the undoped crystal's own among them.", "The values without an axis are for grains of all orientations side by side.", "While one sign of carrier conducts, the coefficient depends on how the relaxation time changes with energy, and not on its length. The second set of values has scattering in proportion to the density of states, which in doped crystals missed measurements by more, nearly always falling short, and sometimes had the wrong sign. Among undoped semimetals it had the measured sign in CoSi, NbP, NbAs, TaAs and ScAs, but on r²SCAN's bands not in Fe₂VAl.", "Doping only moves the Fermi level in the static crystal's bands, which is crude at 10²¹ per cm³. Phonon drag and polarons are left out, and whether the crystal can be so doped or so heated isn't calculated."], "caution": "Some of these results are doubtful; see the notes after them.", "structure": {"cell": {"a": 4.308, "c": 15.423}, "sites": [["Ca", "4e", 0, 0, 0.1716], ["Sc", "4c", 0, 0.5, 0], ["Si", "4e", 0, 0, 0.3762], ["O", "2a", 0, 0, 0]], "relaxed_in": "r²SCAN", "starting_structure": "a guess, made by putting other elements into a known structure and scaling its cell"}, "values": {"net_doping_per_cm3": [1e+18, 1e+19, 1e+20, 1e+21], "seebeck_coefficient_microvolt_per_K": {"300 K": [-20, -20, -13, 16], "600 K": [-15, -14, -5, 33], "900 K": [-5, -4, 3, 45]}, "seebeck_coefficient_with_scattering_by_density_of_states_microvolt_per_K": {"300 K": [31, 32, 38, -8], "600 K": [46, 46, 46, -13], "900 K": [42, 42, 41, -9]}, "seebeck_coefficient_by_axis_microvolt_per_K": {"a": {"300 K": [-39, -39, -32, 20], "600 K": [-41, -40, -30, 40], "900 K": [-30, -29, -20, 54]}, "c": {"300 K": [41, 41, 35, 8], "600 K": [69, 68, 61, 15], "900 K": [81, 80, 74, 24]}}, "conductivity_over_relaxation_time_1e18_per_ohm_m_s": {"300 K": [34, 34, 32, 60], "600 K": [37, 37, 36, 59], "900 K": [41, 41, 41, 57]}, "conductivity_over_relaxation_time_by_axis_1e18_per_ohm_m_s": {"a": {"300 K": [39, 38, 34, 63], "600 K": [42, 42, 40, 62], "900 K": [47, 47, 46, 61]}, "c": {"300 K": [24, 25, 27, 55], "600 K": [26, 26, 29, 53], "900 K": [28, 28, 30, 49]}}, "undoped_seebeck_coefficient_microvolt_per_K": {"300 K": -20, "600 K": -15, "900 K": -5}, "undoped_seebeck_coefficient_with_scattering_by_density_of_states_microvolt_per_K": {"300 K": 31, "600 K": 46, "900 K": 42}, "undoped_seebeck_coefficient_by_axis_microvolt_per_K": {"a": {"300 K": -40, "600 K": -41, "900 K": -30}, "c": {"300 K": 42, "600 K": 69, "900 K": 81}}, "undoped_conductivity_over_relaxation_time_1e18_per_ohm_m_s": {"300 K": 34, "600 K": 37, "900 K": 41}, "undoped_conductivity_over_relaxation_time_by_axis_1e18_per_ohm_m_s": {"a": {"300 K": 39, "600 K": 42, "900 K": 47}, "c": {"300 K": 24, "600 K": 26, "900 K": 28}}, "undoped_carriers_of_each_sign_per_cm3": {"300 K": 1.7e+20, "600 K": 2.2e+20, "900 K": 2.9e+20}, "fermi_level_below_the_valence_band_top_eV": {"300 K": [0.13, 0.13, 0.15, 0.43], "600 K": [0.14, 0.15, 0.17, 0.42], "900 K": [0.16, 0.16, 0.18, 0.4]}, "conductivity_mass_in_electron_masses": {"300 K": [0.26, 0.26, 0.27, 0.47], "600 K": [0.29, 0.29, 0.3, 0.48], "900 K": [0.34, 0.34, 0.35, 0.51]}, "seebeck_mass_in_electron_masses": {"300 K": [0.59, 0.59, 0.55, 0.54], "600 K": [0.58, 0.58, 0.57, 0.57], "900 K": [0.59, 0.59, 0.58, 0.63]}, "highest_power_factor_over_relaxation_time_1e10_W_per_m_K2_s": {"300 K": 2.1, "600 K": 6.3, "900 K": 12}, "doping_at_that_power_factor_per_cm3": {"300 K": 5e+20, "600 K": 9e+20, "900 K": 1e+21}, "seebeck_coefficient_at_that_power_factor_microvolt_per_K": {"300 K": 23, "600 K": 34, "900 K": 45}, "overlap_of_these_bands_eV": 0.21}, "ground_state": {"method": "r²SCAN", "program": "dft", "energy_above_hull_meV_per_atom": 0, "magnetic_order": "none"}, "notes_on_the_results": {"notes": ["The undoped crystal's own electrons and holes change the coefficient by 10 μV/K or more up to 10²⁰ per cm³ at 300 K, up to 10²⁰ at 600 K and up to 10²¹ at 900 K, and the second set's often at heavier doping and lower temperature too. Those values, of which some even have their sign reversed, hang on the overlap, and on giving electrons and holes the same relaxation time. r²SCAN can close a real gap.", "The bands have an overlap of 0.21 eV, against an overlap of 0.21 eV without spin–orbit coupling. A narrow gap or an overlap can change much with the method, and these results with it.", "Within 0.3 eV of their top, the valence bands have maxima at Γ (one valley) and at Γ (one valley, 0.03 eV lower).", "If the real crystal has a gap, even HSE06 may leave it too narrow or closed, since the structure was relaxed without one, which can move the bonds that set it.", "The undoped values hang on the overlap, and the coefficient above all on the assumption that electrons and holes have the same relaxation time. At 300, 600 and 900 K the two sets disagree even in its sign, so the bands alone don't settle it.", "The highest power factor is sought among the dopings of 10¹⁷ to 10²¹ per cm³ that give the coefficient the carriers' own sign, and leave the Fermi level within 0.5 eV of the overlap. At 900 K it is still rising at one of those limits. At 300, 600 and 900 K its coefficient is under 100 μV/K in size, so the carriers' own conduction of heat would leave a poor thermoelectric.", "The remaining notes are on the crystal's structure and ground state.", "The ground state's bands, in r²SCAN, touch or overlap only slightly, and that functional can close a real gap."]}, "run_times": {"this_property": ["r²SCAN+SOC single point with band energies, 4 runs (7 atoms, 400 k-points): from 11 s (bands at 38 k-points) to 44 s (bands at 250 k-points) on 16 vCPUs (Intel Xeon), summing to 1.7 min.", "BoltzTraP2, band interpolation and Boltzmann transport (7 atoms, 7 bands, 579 irreducible k-points): 19 s on 4 vCPUs (Intel Xeon).", "BoltzTraP2, band interpolation and search for valleys (7 atoms, 7 bands, 579 irreducible k-points): 18 s on 4 vCPUs (Intel Xeon).", "Together these used 30 vCPU-minutes."]}}